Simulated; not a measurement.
{"formula": "Ti2Co3Pt3", "space_group": "Pmmm", "property": "magnetic moments under pressure", "method": {"name": "r²SCAN, from cells of slightly less and more volume with the shape and atoms relaxed, at 0 K", "program": "dft", "known_error": "In our tests of r²SCAN on three strongly magnetic metals, the net moment's fall with pressure was within 12% of the measured one in two of them, but three times too small in YFe₂, and in 29 crystals whose d ln m/d ln V was 1 or more, another meta-GGA found no magnetic order in half, and typically differed by a factor of two in the rest."}, "notes": ["The values leave out spin–orbit coupling.", "The remaining notes are on the crystal's structure and ground state.", "r²SCAN puts the magnetic metals Cr, Fe and Co too low in energy beside many of their compounds, so one that has been made can seem unstable, most of all where that element is among its competing phases.", "r²SCAN can give a metal moments that are too large, or that the real one lacks, and can choose the wrong order."], "values": {"log_moment_slope_with_log_volume": 1.84, "hydrostatic_bulk_modulus_GPa": 214}, "structure": {"cell": {"a": 3.746, "b": 3.781, "c": 7.573}, "sites": [["Ti", "2q", 0, 0, 0.2374], ["Co", "1b", 0.5, 0, 0], ["Co", "1e", 0, 0.5, 0], ["Co", "1g", 0, 0.5, 0.5], ["Pt", "1d", 0.5, 0, 0.5], ["Pt", "2t", 0.5, 0.5, 0.242]], "relaxed_in": "r²SCAN", "starting_structure": "a calculated one from the Alexandria database"}, "ground_state": {"method": "r²SCAN", "program": "dft", "energy_above_hull_meV_per_atom": 6, "magnetic_order": "ferrimagnetic"}, "notes_on_the_results": {"notes": ["With 2% less and more volume (steps of 0.02 in ln V), and the shape and atoms relaxed, in the same magnetic order, the pressure changes by +4.51 and −4.04 GPa, which is a bulk modulus of 214 GPa. Each 1% of volume changes a by 0.31%, b by 0.27% and c by 0.42%.", "The integral of the spin density's size, which is 0.82 μB per atom, changes by −3.68% when squeezed and by +3.66% when stretched, so d ln m/d ln V is 1.84. The net moment changes by −0.014 and +0.015 μB per formula unit."]}, "run_times": {"this_property": ["r²SCAN relaxation in a fixed cell, 8 runs (8 atoms, 800 k-points, spin-polarised): from 20 s (1 step) to 47 s (4 steps) on 16 vCPUs (AMD EPYC), summing to 3.8 min."]}}